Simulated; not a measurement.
{"formula": "Ba2RhH5", "space_group": "I4mm", "property": "refractive index and optical absorption", "method": {"name": "r²SCAN by independent particles, moved to HSE06's gap, without excitons, local fields, phonons or spin–orbit coupling", "program": "dft", "known_error": "In our tests on 54 crystals with direct gaps over 1.2 eV, it missed the refractive index measured below the gap by 3% on average, while Abbe numbers were about a quarter too high, and absorption near the edge was often only half the measured."}, "notes": ["The onsets share the error of HSE06's gap. In our tests on 13 compounds of Ru, Rh or Os without moments, to which it gave under 2.3 eV, HSE06's gap was always wider than the measured one, by 0.35 eV on average.", "Coordinates of k are in the reciprocal axes of the conventional cell."], "values": {"refractive_index_at_long_wavelengths": 2.79, "electronic_permittivity": 7.78, "refractive_index_at_589_nm": 2.05, "refractive_index_at_589_nm_by_polarisation": {"across c": 1.91, "along c": 2.33}, "birefringence_at_long_wavelengths": 0.346, "birefringence_at_589_nm": 0.412, "abbe_number": null, "onset_of_direct_absorption_at_1_per_μm_eV": 0.93, "onset_above_band_gap_eV": 0.11, "onset_of_direct_absorption_at_10_per_μm_eV": 1.13, "direct_absorption_at_589_nm_per_μm": 19, "efficiency_of_an_ideal_solar_cell_0.5_μm_thick_by_direct_absorption_percent": 25.6}, "structure": {"cell": {"a": 5.635, "c": 8.169}, "sites": [["Ba", "4b", 0, 0.5, 0], ["Rh", "2a", 0, 0, 0.2416], ["H", "2a", 0, 0, 0.017], ["H", "8c", 0.2108, 0.2108, 0.2524]], "relaxed_in": "r²SCAN", "starting_structure": "a calculated one, made by putting other elements into a structure from the Materials Project or the Crystallography Open Database and relaxing it with the learned potential PET-OMat"}, "ground_state": {"method": "r²SCAN", "program": "dft", "energy_above_hull_meV_per_atom": 0, "magnetic_order": "none"}, "notes_on_the_results": {"notes": ["Every transition is moved up by 0.40 eV, which makes the least direct gap 0.93 eV, as in HSE06. The band gap in HSE06 is 0.82 eV, and without phonons nothing is absorbed between the two.", "The transition across r²SCAN's least direct gap, at the zone-boundary point k = (0.5, 0.5, 0.5), is weak: its Kane energy 2|p|²/m is 0.25 eV, as a mean over polarisations (0.00 across c and 0.74 along c). No transition at that point up to 3.0 eV higher has a mean Kane energy of 1 eV.", "Up to 8 eV, the mean ε₂, smoothed by 0.1 eV, has peaks of 8.0 at 1.3 eV, 3.1 at 2.9 eV, 2.4 at 3.4 eV and 5.1 at 5.1 eV.", "Light of 589 nm lies above the direct gap, so the index there is the real part of a complex one, which we haven't tested and which can change fast with the wavelength. The mean index doesn't rise from 656 nm to 486, where it is 2.30 and 2.16, so it has no Abbe number.", "The mean indices, the absorption, its onsets and the efficiency are from n and k averaged over the three principal polarisations, whose permittivities are the eigenvalues of the complex tensor. The electronic permittivity is the mean of those eigenvalues in the static limit, and so needn't be the mean index squared. At 589 nm the three polarisations have indices of 1.91, 1.91 and 2.33, and coefficients 4πk/λ of 7.4, 7.4 and 42 per μm. Where the polarisations differ much, a real film or powder can be far from their mean, depending on its grains' size and orientation.", "Sunlight (AM1.5G) offers 53.1 mA/cm² above the band gap of 0.82 eV, of which a film 500 nm thick on a mirror, with no reflection at its front, absorbs 51.7 by direct transitions. With only the radiative loss of a perfect absorber with that gap, a film's efficiency would be 25.6%.", "The remaining notes are on the crystal's structure and ground state.", "At its size, the gap in r²SCAN is typically 20 to 40% too narrow, by our tests, and can be under half the real one."]}, "run_times": {"this_property": ["HSE06 single point with band energies (8 atoms, 5×5×5 k-mesh, bands at 4 k-points): 15 s on 16 vCPUs (AMD EPYC).", "HSE06 single point (8 atoms, 5×5×5 k-mesh): 10 s on 16 vCPUs (AMD EPYC).", "r²SCAN single point with independent-particle optics (8 atoms, 245 k-points, 64 bands, k·p interpolation between the k-points): 21 s on 4 vCPUs (AMD EPYC).", "r²SCAN single point with independent-particle optics (8 atoms, 245 k-points, 1 k-point for the optics, 27 empty bands): 9 s on 4 vCPUs (AMD EPYC).", "Together these used 8.7 vCPU-minutes."]}}